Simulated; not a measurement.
{"material": "PtSn₄ on SiGe(110)", "family": "metallic compounds on silicon and germanium", "design": {"semiconductor": "SiGe", "face": "(110)", "contact": "PtSn4"}, "name": "PtSn₄ on SiGe(110)", "semiconductor": "SiGe", "semiconductor_face": "(110)", "contact": "PtSn4", "contact_structure": "relaxed from COD 1522862", "contact_space_group": "Ccce", "spin": "none, so any magnetic order is left out", "terminating_element": null, "segregated_element": null, "method": "Periodic cells of alternating semiconductor and contact, each with two interfaces and its own orientation of the contact, which takes the strain. The learned potential PET-MAD chose each cell's endings and arrangement. Our DFT code then relaxed all but the semiconductor's middle in r²SCAN (with that build's own PAW datasets, at 570 eV). That build's own runs of the bulk crystals set its energies and levels against tables of the crystals' lattices, energies of formation and HSE06 band edges. Those tables and the comparison with measurements were made beforehand, with older builds of our DFT code. The potential searched the cell twice, on slabs with 6 and with 12 Å of the contact, and the first structure was kept unless the second was over 0.02 J/m² lower by that potential. A barrier joins r²SCAN's Fermi level to the bulk's HSE06 band edges through the electrostatic potential in that middle, with spin–orbit coupling in the valence edge. It and the interface energy are means of the cell's two interfaces. The interface energy is against the bulk semiconductor and the strained contact, whose strain energy is the learned potential's, at the chemical potentials given, which are in the middle of any range that is left free, and against the pure element for any added atoms. That with no reservoir has each cell at the potentials that favour it least, of those that the two crystals allow. A relaxation has settled once its forces are under 0.12 eV/Å and the next step promises under 0.03 eV, or once they are under 0.35 eV/Å and two steps have gained under 0.03 eV.", "check_against_measurements": {"summary": "This method failed its comparison with measurements on such contacts. Against published barriers of 12 compound contacts on Si and Ge, half of them sputtered nitrides and most with one reading, it was 0.30 eV off (root mean square). The difference between two contacts was 0.36 eV off, which is worse than the 0.26 eV of predicting none, and had the right sign in only 7 of 18 pairs that differ by 0.2 eV or more. Three of the nitrides, including the worst miss, had an amorphous layer at the interface, which the calculation lacks, but it fails without them too. SiGe and interface energies are unchecked. So these values are this method's, and aren't known to be a real contact's.", "properties": {}}, "notes": ["with one cell, the barrier is that of the arrangement found, and another search could give a different one", "every interface is clean and at 0 K; the search lets the outer 3 to 4 Å of each crystal mix, which for a reactive metal can take up most or all of the contact, as that may be only 11 Å thick", "the search is short and can miss the lowest arrangement, and the barriers have no image lowering or band bending", "the k-mesh is shifted to leave out the zone's centre, so states at a band's very edge aren't sampled; a negative barrier means that the Fermi level lies in the band, and its size is rough", "VASP supplied the band edges' small steps from the k-mesh to the true extrema, and the spin–orbit shift", "SiGe is an ordered crystal, which stands for the alloy with equal parts"], "electron_barrier_eV": 0.78, "hole_barrier_eV": 0.26, "hse06_band_gap_eV": 1.03, "interface_energy_J_per_m2": 0.56, "interface_energy_with_no_reservoir_J_per_m2": 0.56, "values_are": "means over the cells", "cells_without_a_result": 0, "barrier_standard_error_eV": 0.14, "barrier_standard_error_is": "from the 0.14 eV by which such a contact's cells usually scatter", "chemical_potentials_against_the_elements_eV": {"Si": 0.01, "Ge": 0.01, "Pt": -0.82, "Sn": -0.2}, "cells": [{"contact_face": "(001)", "contact_strains_percent": [3.5, -5.9], "area_angstrom2": 108.7, "formula": "Ge65Pt11Si65Sn44", "electron_barrier_eV": 0.78, "hole_barrier_eV": 0.26, "interface_energy_J_per_m2": 0.56, "rough_electron_barriers_at_the_semiconductors_upper_and_lower_faces_from_the_field_in_its_middle_eV": [0.83, 0.72], "k_mesh": [4, 2, 1], "largest_force_eV_per_angstrom": 0.066, "relaxation_settled": true, "thickest_mixed_layer_angstrom": 0.0, "contact_atoms": 55, "contact_atoms_over_3.6_angstrom_from_the_semiconductors": 33, "structure_from_the_learned_potential": {"lattice_angstrom": [[3.921, 5.545, 0.0], [-11.762, 11.089, 0.0], [1.934, 0.011, 38.329]], "species": ["Sn", "Sn", "Sn", "Sn", "Sn", "Sn", "Pt", "Pt", "Pt", "Sn", "Sn", "Sn", "Sn", "Sn", "Sn", "Sn", "Sn", "Sn", "Sn", "Si", "Ge", "Si", "Si", "Ge", "Ge", "Si", "Si", "Ge", "Ge", "Ge", "Ge", "Si", "Ge", "Ge", "Si", "Si", "Si", "Ge", "Si", "Si", "Si", "Si", "Si", "Si", "Ge", "Ge", "Ge", "Ge", "Ge", "Si", "Si", "Si", "Si", "Si", "Ge", "Ge", "Ge", "Ge", "Ge", "Si", "Si", "Si", "Si", "Si", "Ge", "Ge", "Ge", "Ge", "Ge", "Si", "Si", "Si", "Si", "Si", "Ge", "Ge", "Ge", "Ge", "Ge", "Si", "Si", "Si", "Si", "Si", "Ge", "Ge", "Ge", "Ge", "Ge", "Si", "Si", "Si", "Si", "Si", "Ge", "Ge", "Ge", "Ge", "Ge", "Si", "Si", "Si", "Si", "Si", "Ge", "Ge", "Ge", "Ge", "Ge", "Si", "Si", "Si", "Si", "Si", "Ge", "Ge", "Ge", "Ge", "Ge", "Ge", "Ge", "Ge", "Si", "Si", "Ge", "Ge", "Si", "Si", "Si", "Si", "Ge", "Si", "Ge", "Si", "Ge", "Si", "Ge", "Si", "Ge", "Ge", "Si", "Ge", "Ge", "Si", "Si", "Ge", "Si", "Ge", "Si", "Pt", "Pt", "Sn", "Sn", "Sn", "Sn", "Sn", "Sn", "Sn", "Sn", "Sn", "Sn", "Pt", "Pt", "Pt", "Sn", "Sn", "Sn", "Sn", "Sn", "Sn", "Sn", "Sn", "Sn", "Sn", "Sn", "Sn", "Pt", "Pt", "Pt", "Sn", "Sn", "Sn", "Sn", "Sn", "Sn"], "cartesian_positions_angstrom": [[-4.443, 4.595, -17.006], [-5.346, 13.422, -17.004], [1.98, 4.614, -16.918], [-0.016, 2.288, -16.892], [-7.216, 10.054, -16.836], [-2.576, 7.968, -16.83], [-4.896, 9.014, -16.083], [-7.642, 14.433, -15.85], [-2.147, 3.585, -15.846], [-0.119, 4.707, -14.34], [-9.659, 13.352, -14.309], [-4.068, 10.869, -14.354], [-5.715, 7.182, -14.313], [-8.215, 10.748, -14.145], [-1.581, 7.3, -14.125], [-11.48, 10.925, -14.149], [1.716, 7.121, -14.104], [-3.561, 5.21, -14.095], [-6.223, 12.823, -14.074], [-5.836, 8.275, -11.882], [-3.938, 9.749, -11.871], [-1.949, 8.396, -11.791], [-9.742, 13.956, -11.744], [-7.83, 9.615, -11.772], [-0.04, 4.08, -11.724], [-5.925, 13.894, -11.716], [-1.982, 2.677, -11.696], [-3.867, 4.13, -11.689], [-7.802, 15.359, -11.685], [-5.876, 6.936, -9.872], [-1.958, 6.972, -9.839], [-3.913, 11.084, -9.873], [-9.747, 12.49, -9.828], [-5.887, 12.44, -9.817], [-7.83, 11.049, -9.839], [-0.041, 5.533, -9.82], [-3.903, 5.582, -9.809], [1.94, 6.879, -9.746], [-11.729, 11.144, -9.744], [-5.873, 8.309, -7.884], [-5.875, 13.837, -7.852], [-9.78, 13.874, -7.859], [-1.955, 8.335, -7.859], [-1.978, 2.768, -7.827], [-3.918, 9.715, -7.881], [-3.916, 4.183, -7.845], [-7.837, 9.687, -7.856], [-0.01, 4.145, -7.853], [-7.813, 15.254, -7.823], [-7.839, 11.082, -5.892], [-3.92, 5.556, -5.878], [-3.917, 11.085, -5.897], [-11.754, 11.098, -5.871], [-0.004, 5.539, -5.889], [-5.876, 12.468, -5.881], [-1.956, 6.941, -5.893], [-5.879, 6.94, -5.898], [-9.791, 12.483, -5.89], [1.958, 6.926, -5.872], [-5.881, 13.861, -3.921], [-1.96, 8.317, -3.921], [-5.881, 8.317, -3.921], [-9.802, 13.861, -3.921], [-1.96, 2.772, -3.921], [-7.841, 9.703, -3.921], [-3.921, 4.158, -3.921], [-3.921, 9.703, -3.921], [-7.841, 15.248, -3.921], [-0.0, 4.158, -3.921], [-7.841, 11.089, -1.96], [-3.921, 5.545, -1.96], [-3.921, 11.089, -1.96], [-0.0, 0.0, -1.96], [-0.0, 5.545, -1.96], [-5.881, 12.475, -1.96], [-1.96, 6.931, -1.96], [-5.881, 6.931, -1.96], [-9.802, 12.475, -1.96], [1.96, 6.931, -1.96], [-5.881, 13.861, -0.0], [-1.96, 8.317, -0.0], [-5.881, 8.317, -0.0], [-9.802, 13.861, -0.0], [-1.96, 2.772, -0.0], [-7.841, 9.703, 0.0], [-3.921, 4.158, 0.0], [-3.921, 9.703, 0.0], [-7.841, 15.248, 0.0], [-0.0, 4.158, 0.0], [-7.841, 11.089, 1.96], [-3.921, 5.545, 1.96], [-3.921, 11.089, 1.96], [-11.762, 11.089, 1.96], [-0.0, 5.545, 1.96], [-5.881, 12.475, 1.96], [-1.96, 6.931, 1.96], [-5.881, 6.931, 1.96], [-9.802, 12.475, 1.96], [1.96, 6.931, 1.96], [-5.881, 13.861, 3.921], [-1.96, 8.317, 3.921], [-5.881, 8.317, 3.921], [1.96, 2.772, 3.921], [-1.96, 2.772, 3.921], [-7.841, 9.703, 3.921], [-3.921, 4.158, 3.921], [-3.921, 9.703, 3.921], [-7.841, 15.248, 3.921], [-0.0, 4.158, 3.921], [-7.864, 11.079, 5.898], [-3.916, 5.548, 5.869], [-3.938, 11.095, 5.872], [-11.762, 11.077, 5.904], [0.018, 5.537, 5.899], [-5.906, 12.479, 5.897], [-1.948, 6.924, 5.873], [-5.888, 6.924, 5.867], [-9.809, 12.48, 5.896], [1.977, 6.937, 5.896], [-3.897, 4.144, 7.811], [-3.936, 9.692, 7.815], [-7.886, 9.68, 7.864], [-5.912, 8.32, 7.814], [-1.954, 8.321, 7.823], [0.042, 4.171, 7.885], [-7.871, 15.27, 7.904], [-1.924, 2.781, 7.87], [-5.936, 13.841, 7.889], [-9.788, 13.824, 7.898], [-3.928, 5.566, 9.731], [-5.896, 6.908, 9.731], [-3.948, 11.08, 9.768], [-1.951, 6.936, 9.779], [0.045, 5.613, 9.831], [-5.946, 12.399, 9.835], [-7.868, 10.962, 9.904], [1.974, 7.037, 9.903], [-7.866, 16.642, 9.922], [-9.786, 12.449, 9.9], [-3.976, 9.622, 11.638], [-1.95, 8.401, 11.669], [0.048, 4.257, 11.786], [-7.771, 9.4, 11.783], [-5.93, 13.758, 11.808], [-2.016, 3.048, 11.799], [-4.048, 4.412, 11.817], [-5.739, 8.009, 11.856], [-7.814, 15.278, 11.937], [-9.904, 13.737, 11.96], [-10.781, 11.837, 13.235], [-4.926, 6.294, 13.38], [-2.41, 7.174, 13.944], [-3.486, 10.889, 13.946], [-1.555, 1.891, 14.1], [-8.284, 10.625, 14.099], [-5.877, 12.578, 14.214], [-0.032, 5.47, 14.237], [-7.807, 15.612, 14.996], [-9.864, 13.54, 15.034], [-4.267, 4.154, 14.982], [-5.563, 8.392, 14.99], [-2.95, 9.028, 15.978], [-9.498, 9.051, 16.083], [-0.344, 3.45, 16.097], [-9.04, 11.528, 17.146], [0.227, 5.877, 17.314], [-2.508, 11.547, 17.088], [-0.804, 0.976, 17.155], [-3.415, 6.524, 17.11], [-6.15, 12.179, 17.318], [-7.392, 14.822, 18.261], [-2.176, 3.763, 18.099], [-4.759, 9.309, 18.111], [1.464, 3.23, 18.285], [-1.154, 8.746, 18.115], [-7.662, 8.746, 18.092], [-10.799, 11.791, 19.285], [-1.626, 6.275, 19.29], [-4.285, 11.771, 19.287], [-1.229, 1.914, 20.462], [-3.906, 7.338, 20.335], [-6.56, 12.766, 20.495], [-8.608, 10.575, 20.457], [0.641, 5.268, 20.502], [-2.01, 10.699, 20.329]]}, "structure_relaxed_in_r2scan": {"lattice_angstrom": [[3.921, 5.545, 0.0], [-11.762, 11.089, 0.0], [1.929, 0.009, 38.236]], "species": ["Sn", "Sn", "Sn", "Sn", "Sn", "Sn", "Pt", "Pt", "Pt", "Sn", "Sn", "Sn", "Sn", "Sn", "Sn", "Sn", "Sn", "Sn", "Sn", "Si", "Ge", "Si", "Si", "Ge", "Ge", "Si", "Si", "Ge", "Ge", "Ge", "Ge", "Si", "Ge", "Ge", "Si", "Si", "Si", "Ge", "Si", "Si", "Si", "Si", "Si", "Si", "Ge", "Ge", "Ge", "Ge", "Ge", "Si", "Si", "Si", "Si", "Si", "Ge", "Ge", "Ge", "Ge", "Ge", "Si", "Si", "Si", "Si", "Si", "Ge", "Ge", "Ge", "Ge", "Ge", "Si", "Si", "Si", "Si", "Si", "Ge", "Ge", "Ge", "Ge", "Ge", "Si", "Si", "Si", "Si", "Si", "Ge", "Ge", "Ge", "Ge", "Ge", "Si", "Si", "Si", "Si", "Si", "Ge", "Ge", "Ge", "Ge", "Ge", "Si", "Si", "Si", "Si", "Si", "Ge", "Ge", "Ge", "Ge", "Ge", "Si", "Si", "Si", "Si", "Si", "Ge", "Ge", "Ge", "Ge", "Ge", "Ge", "Ge", "Ge", "Si", "Si", "Ge", "Ge", "Si", "Si", "Si", "Si", "Ge", "Si", "Ge", "Si", "Ge", "Si", "Ge", "Si", "Ge", "Ge", "Si", "Ge", "Ge", "Si", "Si", "Ge", "Si", "Ge", "Si", "Pt", "Pt", "Sn", "Sn", "Sn", "Sn", "Sn", "Sn", "Sn", "Sn", "Sn", "Sn", "Pt", "Pt", "Pt", "Sn", "Sn", "Sn", "Sn", "Sn", "Sn", "Sn", "Sn", "Sn", "Sn", "Sn", "Sn", "Pt", "Pt", "Pt", "Sn", "Sn", "Sn", "Sn", "Sn", "Sn"], "cartesian_positions_angstrom": [[-4.422, 4.538, -16.971], [-5.367, 13.498, -16.966], [1.976, 4.68, -16.937], [-0.006, 2.246, -16.916], [-7.215, 10.104, -16.768], [-2.579, 7.935, -16.749], [-4.899, 9.019, -16.067], [-7.675, 14.481, -15.848], [-2.116, 3.55, -15.85], [-0.103, 4.677, -14.31], [-9.682, 13.365, -14.286], [-4.078, 10.873, -14.331], [-5.712, 7.178, -14.308], [-8.238, 10.781, -14.102], [-1.551, 7.26, -14.082], [-11.498, 10.937, -14.087], [1.7, 7.113, -14.067], [-3.547, 5.188, -14.077], [-6.244, 12.853, -14.067], [-5.828, 8.252, -11.866], [-3.956, 9.765, -11.854], [-1.964, 8.41, -11.768], [-9.756, 13.946, -11.71], [-7.822, 9.599, -11.75], [-0.039, 4.074, -11.689], [-5.93, 13.89, -11.694], [-1.982, 2.672, -11.66], [-3.866, 4.127, -11.665], [-7.814, 15.347, -11.643], [-5.877, 6.93, -9.856], [-1.964, 6.975, -9.826], [-3.916, 11.086, -9.853], [-9.746, 12.476, -9.812], [-5.889, 12.438, -9.801], [-7.828, 11.044, -9.821], [-0.046, 5.542, -9.8], [-3.904, 5.583, -9.787], [1.937, 6.872, -9.721], [-11.732, 11.147, -9.716], [-5.874, 8.307, -7.876], [-5.878, 13.837, -7.843], [-9.781, 13.874, -7.857], [-1.958, 8.338, -7.853], [-1.981, 2.767, -7.816], [-3.921, 9.713, -7.873], [-3.918, 4.182, -7.836], [-7.838, 9.681, -7.85], [-0.013, 4.142, -7.851], [-7.814, 15.251, -7.813], [-7.842, 11.08, -5.89], [-3.92, 5.554, -5.874], [-3.918, 11.082, -5.893], [-11.754, 11.096, -5.867], [-0.005, 5.534, -5.887], [-5.878, 12.466, -5.877], [-1.956, 6.94, -5.891], [-5.88, 6.938, -5.894], [-9.793, 12.485, -5.889], [1.956, 6.923, -5.868], [-5.881, 13.861, -3.921], [-1.96, 8.317, -3.921], [-5.881, 8.317, -3.921], [-9.802, 13.861, -3.921], [-1.96, 2.772, -3.921], [-7.841, 9.703, -3.921], [-3.921, 4.158, -3.921], [-3.921, 9.703, -3.921], [-7.841, 15.248, -3.921], [0.0, 4.158, -3.921], [-7.841, 11.089, -1.96], [-3.921, 5.545, -1.96], [-3.921, 11.089, -1.96], [0.0, 0.0, -1.96], [0.0, 5.545, -1.96], [-5.881, 12.475, -1.96], [-1.96, 6.931, -1.96], [-5.881, 6.931, -1.96], [-9.802, 12.475, -1.96], [1.96, 6.931, -1.96], [-5.881, 13.861, 0.0], [-1.96, 8.317, 0.0], [-5.881, 8.317, 0.0], [-9.802, 13.861, 0.0], [-1.96, 2.772, 0.0], [-7.841, 9.703, 0.0], [-3.921, 4.158, 0.0], [-3.921, 9.703, 0.0], [-7.841, 15.248, 0.0], [0.0, 4.158, 0.0], [-7.841, 11.089, 1.96], [-3.921, 5.545, 1.96], [-3.921, 11.089, 1.96], [-11.762, 11.089, 1.96], [0.0, 5.545, 1.96], [-5.881, 12.475, 1.96], [-1.96, 6.931, 1.96], [-5.881, 6.931, 1.96], [-9.802, 12.475, 1.96], [1.96, 6.931, 1.96], [-5.881, 13.861, 3.921], [-1.96, 8.317, 3.921], [-5.881, 8.317, 3.921], [1.96, 2.772, 3.921], [-1.96, 2.772, 3.921], [-7.841, 9.703, 3.921], [-3.921, 4.158, 3.921], [-3.921, 9.703, 3.921], [-7.841, 15.248, 3.921], [0.0, 4.158, 3.921], [-7.862, 11.08, 5.898], [-3.912, 5.544, 5.866], [-3.937, 11.099, 5.865], [-11.76, 11.078, 5.908], [0.026, 5.534, 5.897], [-5.907, 12.483, 5.895], [-1.943, 6.92, 5.869], [-5.885, 6.924, 5.864], [-9.803, 12.484, 5.904], [1.981, 6.938, 5.903], [-3.889, 4.135, 7.798], [-3.929, 9.69, 7.794], [-7.877, 9.689, 7.864], [-5.906, 8.331, 7.796], [-1.949, 8.325, 7.805], [0.044, 4.168, 7.887], [-7.86, 15.277, 7.921], [-1.92, 2.776, 7.881], [-5.924, 13.849, 7.884], [-9.779, 13.837, 7.909], [-3.917, 5.574, 9.683], [-5.881, 6.899, 9.682], [-3.926, 11.082, 9.73], [-1.95, 6.936, 9.748], [0.037, 5.617, 9.816], [-5.915, 12.392, 9.808], [-7.829, 10.958, 9.909], [1.96, 7.043, 9.931], [-7.863, 16.675, 9.928], [-9.76, 12.421, 9.902], [-3.972, 9.608, 11.581], [-1.929, 8.419, 11.611], [0.023, 4.27, 11.784], [-7.722, 9.368, 11.77], [-5.887, 13.729, 11.79], [-2.053, 3.065, 11.821], [-4.072, 4.47, 11.779], [-5.695, 7.966, 11.8], [-7.786, 15.202, 11.878], [-9.87, 13.849, 11.9], [-10.681, 11.825, 12.869], [-4.947, 6.316, 13.42], [-2.426, 7.218, 13.88], [-3.502, 10.859, 13.887], [-2.189, 2.324, 14.33], [-7.726, 10.242, 14.288], [-5.81, 12.571, 14.187], [-0.132, 5.485, 14.206], [-7.73, 15.636, 14.777], [-9.965, 13.527, 14.814], [-4.35, 4.206, 14.96], [-5.524, 8.382, 14.973], [-2.966, 9.033, 15.945], [-9.509, 9.018, 16.063], [-0.347, 3.506, 16.087], [-9.099, 11.578, 16.87], [0.244, 5.955, 17.294], [-2.539, 11.56, 17.117], [-0.75, 0.941, 16.852], [-3.4, 6.511, 17.124], [-6.171, 12.113, 17.284], [-7.395, 14.812, 18.165], [-2.154, 3.799, 18.082], [-4.786, 9.307, 18.082], [1.46, 3.25, 18.185], [-1.149, 8.758, 18.078], [-7.703, 8.722, 18.071], [-10.808, 11.8, 19.052], [-1.609, 6.296, 19.329], [-4.319, 11.771, 19.319], [-1.202, 1.909, 20.333], [-3.921, 7.347, 20.302], [-6.614, 12.809, 20.417], [-8.648, 10.598, 20.33], [0.684, 5.249, 20.425], [-2.017, 10.708, 20.298]]}}], "run_times": ["structure search with the learned potential PET-MAD (187 atoms): 1,013 s on 16 vCPUs (AMD EPYC).", "structure search with the learned potential PET-MAD (185 atoms): 860 s on 16 vCPUs (Intel Xeon).", "r²SCAN relaxation of a contact's cell in our DFT code (185 atoms): 686 s on 32 vCPUs (Intel Xeon).", "r²SCAN single point of a contact's cell in our DFT code (185 atoms): 117 s on 32 vCPUs (Intel Xeon).", "r²SCAN single point of the bulk semiconductor in our DFT code (2 atoms): 5 s on 16 vCPUs (Intel Xeon).", "r²SCAN single points of the bulk references in our DFT code, 4 runs (2 to 10 atoms): 3 to 40 s each on 8 vCPUs (AMD EPYC, Intel Xeon).", "r²SCAN single points of the bulk references in our DFT code, 2 runs (1 to 2 atoms): 3 to 4 s each on 16 vCPUs (AMD EPYC)."]}